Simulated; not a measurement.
{"material": "amorphous SiO₂/largely crystalline HfO₂ with an oxide layer of 75% Nb and 25% Th", "family": "dipole layers between amorphous silica and largely crystalline hafnia", "design": {"dopant": "Nb", "codopant": "Th", "share": 25}, "added_cations_1e14_per_cm2": {"Nb": 5.44, "Th": 1.81}, "method": "Learned potentials made this structure. NEP89 quenched the two films, and PET-MAD relaxed them, and then, with every mass set to 25 u, melted the middle of the stack at 5000 K, held it at 3200 K for 4.5 ps, cooled it to 1400 K in 9 ps and then to 100 K, and relaxed it. r²SCAN at 500 eV (PAW, Γ point, dipole correction) then relaxed it for up to 12 steps, towards 0.12 eV/Å. Atoms tagged 0 stayed where the potentials put them, and those tagged 2 moved as one body. The undoped stacks' and crystalline oxides' values were calculated beforehand in the DFT code, with the same PAW files. A threshold shift is the vacuum step of a blank, which is the same stack with a layer of HfO₂, less this stack's.", "check_against_measurements": "This method missed its check: for six elements, differences between mean shifts were 0.32 V off, where 0.25 was allowed and predicting no change gives 0.44. That supports a large change's direction, and not its size. The other quantities are unchecked. No measured shift was compared for Nb. No measured shift was compared for Th.", "limits": "There is no silicon channel, gate metal or fixed charge, and the layer was put at the interface by hand. The potentials have no explicit long-range electrostatics. PET-MAD's energies favour large dipoles more than r²SCAN's do, so it probably exaggerates differences between layers. The slab's free faces can set its gap. The melt's height is fixed by an assumed volume for each oxide, which the added thickness mostly repeats.", "note": "This is one small glass. Its step scatters from glass to glass by 0.6 to 1.2 V, depending on the layer, so only the mean of many is a prediction. A state's shares are as the DFT code divides it among the atoms, and another division would give other shares.", "zero_of_the_shifts": "The blank only adds HfO₂ to HfO₂, which should shift nothing, yet its vacuum step lies 0.26 ± 0.05 V from that of the stack with no layer, for an unknown cause. So the zero of these shifts is unsure by about that much, and those from the blank were mostly more negative than the measured ones. This layer's mean shift is negative from the blank and positive from the stack with no layer, so the calculation doesn't show which way it moves a threshold.", "threshold_shift_of_all_cells_V": {"mean": -0.131, "standard_error": 0.058, "cells": 126, "mean_from_the_stack_with_no_layer": 0.15}, "r2SCAN": {"vacuum_step_hafnia_less_silica_eV": -0.808, "slab_gap_eV": 3.276, "highest_filled_state_shares": {"O": 0.93, "Si": 0.0, "Hf": 0.02, "Nb": 0.02, "Th": 0.04}, "lowest_empty_state_shares": {"O": 0.34, "Si": 0.02, "Hf": 0.01, "Nb": 0.61, "Th": 0.0}, "threshold_shift_V": -1.191, "largest_force_left_eV_per_angstrom": 0.118, "dopants": {"Nb": {"effective_coordination_number": 5.29, "oxygen_bond_angstrom": 1.951, "share_of_its_oxygens_on_Si": 0.07, "share_of_its_oxygens_on_Hf": 0.7}, "Th": {"effective_coordination_number": 5.3, "oxygen_bond_angstrom": 2.305, "share_of_its_oxygens_on_Si": 0.0, "share_of_its_oxygens_on_Hf": 0.8}}, "Si_O_Si_bridges": 47, "oxygens_on_one_Si": 2, "O_O_bonds": 0}, "HSE06_on_that_structure": {"vacuum_step_hafnia_less_silica_eV": -0.862, "slab_gap_eV": 4.316}, "structure_from_the_learned_potentials": {"cell_angstrom": [10.5, 10.5, 30.0], "elements": "O O O O Si O O Si O O O Si O O Si O O Si O O O O O O O O O O Si O Si O Si O O Si O Si O O O O Si O Si O O Si O O Si Si Si O O Si O O O O O Si Si O Si Si O Si Si Si O O O O O O O O O O O Hf Hf O Hf Hf O O O O O O O O O O O O O Hf O Hf O Hf O O O Hf O O O O Hf O O O O O Hf O Hf O Hf Hf Hf Hf Hf Hf Hf Hf O O O Hf Hf O O Hf O O O Hf O Hf Nb O Nb Th O O O O Th Nb O O O O O O O O O O Nb O Nb O O O Nb", "tags": "101111010100111100110011010010011000100010010101010101110000000101001001112111112221212111222121222222121211122211112212112111112122122222221112111111111111111111111111111", "positions_angstrom": [[1.06, 1.935, 9.962], [8.316, 8.392, 5.532], [4.824, 4.013, 11.798], [1.317, 0.389, 12.094], [1.178, 1.935, 11.579], [8.639, 4.665, 12.349], [6.318, 6.711, 5.353], [4.072, 2.579, 11.816], [1.421, 1.264, 5.607], [6.704, 0.489, 10.214], [6.534, 1.057, 6.032], [5.37, 5.598, 6.045], [4.673, 9.355, 10.386], [4.409, 5.06, 9.576], [8.913, 8.714, 11.474], [10.37, 2.634, 12.205], [9.181, 1.003, 5.673], [1.27, 0.757, 8.904], [8.612, 10.208, 12.022], [7.819, 2.211, 11.787], [0.269, 9.429, 5.808], [5.67, 9.144, 5.84], [8.262, 7.425, 12.239], [3.31, 7.422, 9.253], [2.613, 5.385, 7.648], [6.691, 5.641, 10.956], [7.86, 4.992, 8.209], [8.038, 2.604, 7.39], [5.105, 5.384, 10.997], [3.978, 0.631, 5.808], [2.709, 4.539, 6.264], [9.172, 6.13, 10.204], [3.782, 8.039, 10.693], [3.137, 3.019, 6.561], [5.168, 0.045, 8.105], [8.206, 8.943, 8.432], [1.318, 9.853, 9.697], [0.126, 0.5, 6.191], [1.202, 4.577, 5.672], [2.591, 0.856, 7.977], [2.477, 2.821, 11.892], [9.595, 8.329, 7.854], [6.825, 8.054, 6.115], [4.493, 6.816, 11.507], [2.78, 1.459, 6.476], [4.393, 1.524, 10.555], [8.992, 4.563, 5.87], [8.167, 5.987, 11.492], [10.44, 6.802, 5.879], [3.984, 3.836, 17.224], [10.389, 5.257, 6.352], [1.295, 9.475, 11.275], [3.793, 6.082, 8.489], [0.006, 8.569, 11.575], [9.27, 3.605, 9.992], [7.362, 0.669, 11.676], [3.939, 5.173, 5.376], [8.042, 10.459, 7.867], [7.034, 8.044, 7.744], [0.086, 0.824, 7.803], [4.993, 6.322, 7.446], [9.786, 8.22, 6.238], [7.77, 4.099, 6.86], [8.244, 8.755, 10.006], [9.235, 4.966, 9.079], [5.163, 0.263, 9.746], [6.305, 4.276, 6.201], [5.329, 0.082, 6.482], [9.027, 3.271, 11.566], [7.97, 1.132, 6.755], [10.423, 5.112, 7.987], [2.554, 8.537, 11.615], [7.197, 0.093, 20.903], [0.663, 10.498, 16.663], [5.745, 7.092, 24.592], [0.099, 6.182, 18.817], [2.086, 2.066, 18.733], [10.031, 9.061, 18.881], [4.664, 0.09, 20.976], [4.649, 1.863, 19.072], [8.508, 1.841, 22.83], [1.788, 8.838, 24.219], [4.374, 0.089, 23.12], [1.427, 3.478, 16.096], [9.621, 3.591, 23.119], [6.337, 5.393, 20.642], [5.786, 5.336, 22.636], [3.503, 0.196, 17.145], [7.19, 3.517, 20.828], [7.294, 7.174, 20.835], [8.187, 7.087, 24.645], [2.935, 0.088, 24.643], [3.259, 5.339, 22.831], [8.825, 7.478, 17.212], [0.494, 7.091, 24.591], [4.517, 3.428, 21.046], [5.745, 3.588, 24.594], [0.537, 8.837, 22.634], [2.935, 3.588, 24.647], [1.787, 5.338, 24.219], [8.186, 0.088, 24.643], [7.04, 8.838, 24.22], [7.482, 1.686, 19.083], [1.788, 1.836, 24.219], [2.077, 7.212, 20.629], [0.536, 5.339, 22.633], [9.853, 0.034, 20.982], [0.895, 8.892, 20.444], [4.766, 6.984, 20.79], [3.258, 1.84, 22.83], [8.51, 8.838, 22.83], [8.507, 5.34, 22.829], [8.779, 7.206, 19.308], [7.957, 5.381, 19.262], [7.279, 3.797, 17.352], [5.297, 4.577, 19.135], [8.186, 3.59, 24.646], [5.786, 1.83, 22.637], [3.482, 7.238, 18.92], [0.535, 1.83, 22.635], [0.574, 2.108, 17.141], [9.441, 5.097, 15.406], [7.038, 1.837, 24.221], [6.009, 8.798, 20.548], [3.47, 0.133, 19.147], [1.01, 5.49, 20.482], [0.812, 1.937, 20.507], [8.576, 3.444, 19.158], [4.373, 3.59, 23.123], [6.014, 1.843, 20.582], [2.935, 7.088, 24.644], [5.786, 8.836, 22.636], [4.709, 8.954, 19.013], [9.624, 0.09, 23.118], [7.038, 5.338, 24.221], [3.258, 8.839, 22.83], [0.495, 3.59, 24.589], [4.373, 7.09, 23.12], [5.746, 0.09, 24.592], [0.494, 0.089, 24.591], [9.928, 3.612, 20.83], [7.932, 3.881, 15.461], [8.884, 9.74, 15.021], [9.624, 7.089, 23.118], [9.736, 8.978, 16.648], [0.53, 7.974, 15.75], [3.544, 3.537, 19.312], [0.687, 5.503, 16.658], [1.997, 3.602, 20.687], [10.19, 3.8, 17.965], [9.97, 1.555, 18.996], [4.435, 2.037, 13.304], [2.542, 9.138, 16.151], [8.543, 0.07, 19.488], [10.0, 7.19, 20.992], [9.235, 2.165, 16.027], [5.14, 6.589, 17.657], [6.133, 0.102, 15.804], [3.861, 9.884, 14.281], [2.666, 7.066, 17.01], [8.456, 10.495, 17.408], [2.215, 8.929, 18.763], [2.642, 5.28, 19.056], [7.134, 2.107, 14.624], [7.976, 0.718, 15.706], [7.545, 8.927, 19.16], [5.496, 4.871, 17.11], [1.924, 0.185, 20.601], [6.214, 4.914, 15.334], [6.269, 0.108, 12.761], [5.2, 0.572, 14.214]]}, "structure_after_r2SCAN": {"cell_angstrom": [10.5, 10.5, 30.0], "elements": "O O O O Si O O Si O O O Si O O Si O O Si O O O O O O O O O O Si O Si O Si O O Si O Si O O O O Si O Si O O Si O O Si Si Si O O Si O O O O O Si Si O Si Si O Si Si Si O O O O O O O O O O O Hf Hf O Hf Hf O O O O O O O O O O O O O Hf O Hf O Hf O O O Hf O O O O Hf O O O O O Hf O Hf O Hf Hf Hf Hf Hf Hf Hf Hf O O O Hf Hf O O Hf O O O Hf O Hf Nb O Nb Th O O O O Th Nb O O O O O O O O O O Nb O Nb O O O Nb", "tags": "101111010100111100110011010010011000100010010101010101110000000101001001112111112221212111222121222222121211122211112212112111112122122222221112111111111111111111111111111", "positions_angstrom": [[1.08, 1.928, 9.972], [8.316, 8.392, 5.532], [4.826, 3.998, 11.792], [1.318, 0.368, 12.092], [1.201, 1.921, 11.591], [8.672, 4.671, 12.339], [6.318, 6.711, 5.353], [4.104, 2.546, 11.839], [1.421, 1.264, 5.607], [6.729, 0.492, 10.191], [6.534, 1.057, 6.032], [5.37, 5.598, 6.045], [4.714, 9.334, 10.376], [4.419, 5.064, 9.572], [8.933, 8.712, 11.462], [10.392, 2.64, 12.202], [9.181, 1.003, 5.673], [1.27, 0.757, 8.904], [8.69, 10.239, 11.947], [7.842, 2.229, 11.732], [0.269, 9.429, 5.808], [5.67, 9.144, 5.84], [8.268, 7.434, 12.235], [3.319, 7.423, 9.251], [2.613, 5.385, 7.648], [6.699, 5.629, 10.968], [7.86, 4.992, 8.209], [8.038, 2.604, 7.39], [5.112, 5.369, 10.999], [3.978, 0.631, 5.808], [2.709, 4.539, 6.264], [9.164, 6.133, 10.196], [3.807, 8.034, 10.689], [3.137, 3.019, 6.561], [5.168, 0.045, 8.105], [8.206, 8.943, 8.432], [1.314, 9.85, 9.686], [0.126, 0.5, 6.191], [1.202, 4.577, 5.672], [2.591, 0.856, 7.977], [2.506, 2.781, 11.931], [9.595, 8.329, 7.854], [6.825, 8.054, 6.115], [4.499, 6.804, 11.507], [2.78, 1.459, 6.476], [4.404, 1.501, 10.559], [8.992, 4.563, 5.87], [8.174, 5.993, 11.493], [10.44, 6.802, 5.879], [4.19, 3.831, 17.171], [10.389, 5.257, 6.352], [1.302, 9.463, 11.261], [3.793, 6.082, 8.489], [0.025, 8.535, 11.556], [9.307, 3.611, 9.983], [7.409, 0.68, 11.646], [3.939, 5.173, 5.376], [8.042, 10.459, 7.867], [7.034, 8.044, 7.744], [0.086, 0.824, 7.803], [4.993, 6.322, 7.446], [9.786, 8.22, 6.238], [7.77, 4.099, 6.86], [8.244, 8.734, 10.001], [9.235, 4.966, 9.079], [5.187, 0.255, 9.75], [6.305, 4.276, 6.201], [5.329, 0.082, 6.482], [9.055, 3.279, 11.553], [7.97, 1.132, 6.755], [10.423, 5.112, 7.987], [2.575, 8.544, 11.598], [7.469, 0.061, 20.836], [0.876, 10.431, 16.577], [6.029, 7.054, 24.51], [0.352, 6.138, 18.73], [2.331, 2.041, 18.654], [10.268, 9.005, 18.791], [4.939, 0.054, 20.888], [4.89, 1.82, 19.0], [8.791, 1.802, 22.748], [2.071, 8.799, 24.136], [4.658, 0.051, 23.037], [1.668, 3.366, 15.968], [9.905, 3.552, 23.037], [6.6, 5.339, 20.557], [6.07, 5.297, 22.554], [3.709, 0.193, 17.06], [7.478, 3.469, 20.747], [7.554, 7.13, 20.759], [8.471, 7.048, 24.562], [3.219, 0.05, 24.561], [3.542, 5.301, 22.749], [8.99, 7.442, 17.139], [0.778, 7.052, 24.508], [4.809, 3.42, 20.966], [6.029, 3.55, 24.512], [0.821, 8.798, 22.551], [3.219, 3.55, 24.564], [2.071, 5.3, 24.136], [8.47, 0.05, 24.56], [7.323, 8.799, 24.138], [7.726, 1.645, 18.991], [2.071, 1.798, 24.136], [2.337, 7.175, 20.546], [0.819, 5.301, 22.55], [10.117, -0.027, 20.898], [1.151, 8.846, 20.352], [5.035, 6.926, 20.689], [3.542, 1.801, 22.748], [8.793, 8.799, 22.747], [8.791, 5.301, 22.746], [9.025, 7.161, 19.239], [8.217, 5.332, 19.186], [7.54, 3.766, 17.274], [5.585, 4.485, 19.04], [8.47, 3.552, 24.564], [6.069, 1.792, 22.554], [3.737, 7.192, 18.852], [0.819, 1.791, 22.552], [0.835, 2.038, 17.058], [9.709, 5.036, 15.326], [7.322, 1.798, 24.138], [6.267, 8.758, 20.463], [3.725, 0.091, 19.062], [1.267, 5.443, 20.398], [1.078, 1.903, 20.425], [8.837, 3.401, 19.073], [4.656, 3.551, 23.04], [6.278, 1.81, 20.497], [3.219, 7.05, 24.562], [6.07, 8.798, 22.554], [4.952, 8.914, 18.934], [9.908, 0.051, 23.035], [7.322, 5.3, 24.138], [3.542, 8.8, 22.747], [0.779, 3.552, 24.506], [4.657, 7.052, 23.037], [6.029, 0.051, 24.51], [0.778, 0.05, 24.508], [10.213, 3.585, 20.738], [8.186, 3.851, 15.389], [9.091, 9.694, 14.929], [9.908, 7.051, 23.035], [9.919, 8.912, 16.572], [0.742, 7.882, 15.734], [3.803, 3.496, 19.227], [0.974, 5.419, 16.592], [2.282, 3.552, 20.622], [10.488, 3.744, 17.895], [10.216, 1.504, 18.931], [4.52, 1.992, 13.301], [2.733, 9.083, 16.127], [8.797, 0.03, 19.414], [10.268, 7.15, 20.907], [9.462, 2.114, 15.978], [5.417, 6.542, 17.615], [6.343, 0.128, 15.787], [4.071, 9.8, 14.257], [2.93, 6.994, 16.942], [8.686, 10.451, 17.326], [2.46, 8.882, 18.661], [2.887, 5.24, 18.994], [7.382, 2.072, 14.534], [8.206, 0.686, 15.627], [7.785, 8.89, 19.084], [5.741, 4.838, 17.036], [2.18, 0.144, 20.502], [6.465, 4.88, 15.268], [6.359, 0.095, 12.739], [5.34, 0.553, 14.24]]}, "run_times": ["melt and quench of 2 cells with the learned potential PET-MAD, 64 runs (171 atoms): 2,318 to 5,538 s each on 4 vCPUs (AMD EPYC, Intel Xeon).", "r²SCAN relaxation, 128 runs (171 atoms): 137 to 704 s each on 16 vCPUs (AMD EPYC, Intel Xeon).", "HSE06 single point, 4 runs (171 atoms): 494 to 1,164 s each on 16 vCPUs (AMD EPYC, Intel Xeon)."]}